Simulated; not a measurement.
{"formula": "Ge(SeO3)2", "space_group": "P2_1/c", "property": "dielectric response", "method": {"name": "r²SCAN perturbation theory, at 0 K", "program": "dft", "known_error": "In our tests against measurements, in r²SCAN, electronic permittivities of main-group and closed-shell compounds were typically 4% too high (65 crystals), and static ones under 20 were 4% off (85, mostly measured at room temperature)."}, "notes": ["The indices and the reflectance, at normal incidence, hold well below the gap and above the vibrations, and the polarisability is by Clausius and Mossotti's relation. A single permittivity is a mean over directions, and the single index and the reflectance follow from the mean electronic permittivity. The principal indices are listed lowest first, and the birefringence is their spread.", "Tensors have x along a and y in the plane of a and b, and a Born tensor is that of the atom at its site's listed position, with a row for each direction of the field. An element's sites are numbered in the structure's order.", "The listed frequencies are harmonic, at Γ and transverse, with each degenerate set given once. Stability away from Γ wasn't calculated.", "The remaining notes are on the crystal's structure and ground state.", "The gap in r²SCAN is typically 20 to 30% too narrow, by our tests."], "structure": {"cell": {"a": 5.067, "b": 6.88, "c": 8.831, "beta": 124.12}, "sites": [["Ge", "2a", 0, 0, 0], ["Se", "4e", 0.3103, 0.1727, 0.7964], ["O", "4e", 0.1951, 0.0891, 0.242], ["O", "4e", 0.2883, 0.7127, 0.5873], ["O", "4e", 0.284, 0.1605, 0.9829]], "relaxed_in": "r²SCAN", "starting_structure": "a calculated one from the Materials Project"}, "values": {"static_permittivity": 7.4, "electronic_permittivity": 3.33, "ionic_permittivity": 4.07, "refractive_index": 1.82, "principal_refractive_indices": [1.77, 1.807, 1.894], "birefringence": 0.124, "reflectance_below_the_gap": 0.085, "electronic_polarisability_Å3_per_formula_unit": 13.3, "static_permittivity_tensor": [[8.88, 0, 0.01], [0, 6.39, 0], [0.01, 0, 6.94]], "electronic_permittivity_tensor": [[3.59, 0, -0.03], [0, 3.13, 0], [-0.03, 0, 3.27]], "born_charges_e": [{"site": "Ge", "mean": 4.52, "tensor": [[5.16, -0.5, 0.71], [0, 4.02, 1.36], [-0.42, -0.69, 4.37]]}, {"site": "Se", "mean": 2.95, "tensor": [[3.36, 0.24, -0.3], [-0.11, 2.69, -1.1], [0.11, -1.25, 2.81]]}, {"site": "O1", "mean": -1.73, "tensor": [[-1.13, -0.22, -0.09], [-0.25, -2.34, -0.8], [-0.09, -1.32, -1.74]]}, {"site": "O2", "mean": -1.69, "tensor": [[-2.47, -0.17, -1.08], [-0.53, -1.19, -0.24], [-0.62, -0.23, -1.4]]}, {"site": "O3", "mean": -1.79, "tensor": [[-2.34, -0.28, 1.11], [-0.56, -1.18, 0.49], [0.81, 0.22, -1.85]]}], "infrared_active_frequencies_cm-1": [92, 145, 151, 163, 208, 228, 237, 241, 252, 276, 287, 297, 298, 327, 352, 507, 512, 517, 535, 583, 594, 685, 694, 729, 729, 842, 850], "permittivity_that_each_adds": [0.04, 0.14, 0.13, 0.02, 0.04, 0.09, 0.03, 0.04, 0.17, 0.04, 0.01, 0.24, 1.23, 0.35, 0.06, 0.19, 0.02, 0.17, 0.0, 0.15, 0.11, 0.43, 0.01, 0.2, 0.15, 0.01, 0.0], "other_optical_frequencies_cm-1": [79, 130, 132, 159, 173, 177, 216, 217, 261, 306, 344, 382, 462, 469, 476, 486, 552, 589, 655, 661, 677, 811, 844, 856], "highest_polar_longitudinal_frequency_cm-1": 850}, "ground_state": {"method": "r²SCAN", "program": "dft", "energy_above_hull_meV_per_atom": 0, "magnetic_order": "none"}, "notes_on_the_results": {"notes": ["Of the 4.07 that the ions add to the mean permittivity, 1.23 comes from the vibration at 298 cm⁻¹ (kinetic energy 50% Ge and 50% O), 0.43 from that at 685 cm⁻¹ (88% O and 11% Se) and 0.35 from that at 327 cm⁻¹ (45% O, 33% Ge and 21% Se). The lowest vibration that adds 0.1 or more is at 145 cm⁻¹ (63% Se, 22% O and 15% Ge), and adds 0.14. The polar vibrations' mean frequency, weighted by what each adds and taken over inverse squares, is 302 cm⁻¹. That leaves out those under 145 cm⁻¹, which together add only 0.04.", "The lowest optical vibration's kinetic energy is 61% Se and 39% O, and the highest one's 94% O.", "The structure's symmetry forbids piezoelectricity."]}, "run_times": {"this_property": ["r²SCAN DFPT Γ-point phonons, permittivity and Born charges with their ground state (18 atoms, 40 k-points): 4.3 min on 16 vCPUs (AMD EPYC)."]}}